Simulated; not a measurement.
{"property": "core-level binding energies and their shifts (XPS)", "surface": "β-Si₃N₄(0001) with 6.0 NH₂ and 6.0 NH per nm²", "species": "Si2Cl6 (hexachlorodisilane), adsorbed whole. 1 of its Si is bonded to 1 N of the surface. It accepts 3 hydrogen bonds.", "structure_from": "r²SCAN+rVV10 in our DFT code relaxed it, after a search with a learned potential. It's a structure in which the adsorbate stays whole, but not the lowest.", "series": ["Core levels after adsorption of Si2Cl6 on NHx-ended nitrides, changing the nitride", "Core levels after adsorption of Si2Cl6 on the metals, nitrides and oxides that meet in selective deposition, changing the surface", "Core levels after adsorption of Si2Cl6 on β-Si₃N₄(0001), changing how the surface is ended"], "slab": "The slab was cut from the bulk crystal, with five atomic planes. Its lowest layers are held at the bulk's places, and their cut bonds are capped with H. Its top was annealed with the learned potential PET-MAD-S 1.6, and r²SCAN+rVV10 then chose among several forms. Here its cell has 47 Si, 69 N, 45 H and 6 Cl in all, on 1.50 nm², which makes 0.67 of the added species per nm². The crystal's own narrow channels run straight through the slab, to its held back.", "definition": "A binding energy is the energy that takes one electron out of that atom's core shell, with the other electrons relaxed and the nuclei held, as in the main line of an X-ray photoelectron spectrum (XPS). It counts from the clean face's vacuum level, with the substrate's own lines held where they are on the clean face, as spectra are aligned in practice. A measured spectrum counts from the sample's Fermi level, and so lies several eV lower, so it's the distances between the lines here, the substrate's included, that compare with one. A shift is this line less the other, so that a positive one is a higher binding energy. Its initial-state part is the change in the depth of the shell's Kohn–Sham level without a hole, and its final-state part is the rest, which is negative where the hole is better screened. Satellites, multiplets and vibrations are left out.", "method": "Plane-wave PAW DFT in VASP 6.6.1, in r²SCAN, HSE06 and PBEsol, all on that one structure, with a cutoff of 450 eV, real-space projectors, Gaussian smearing of 0.05 eV, the Γ point, and the Coulomb kernel cut off across the vacuum. The PAW files are Si_GW, N_GW, H and Cl_GW. Each energy is the difference of two self-consistent total energies, with and without the hole (ΔSCF). The hole is spherical and has no spin, and the rest of the core is frozen. The runs have no spin. The electron leaves the slab. Our own classical correction turns the thin slab, with a hole in every cell, into a thick solid with one hole. It treats the hole as a charge in a layered dielectric (after Komsa and Pasquarello, Phys. Rev. Lett. 110, 095505, 2013), whose permittivity is the slab's own answer to a field in r²SCAN. With a hole the bands' fillings are held, with few or no empty bands, so VASP's warnings of too few bands and of their order are expected. The energy is minimised until a step gains under 3 meV, or for at most 16 steps (twice, if those still gain over 30), in PBEsol from the ground state's orbitals, and then in each other functional from the last one's. That aims at the state which grows out of the ground state, though where the hole pulls an empty level down, electrons can drift into it. Charges are Bader's, from critic2, and count the hole's own. They're only a rough guide to a shift, since a hole makes its atom's basin swell, and the border between two atoms of one element moves easily. So a species' gain of Bader electrons overstates what the hole draws from the slab, most of all where its atom is bonded to the surface. A bond here is a distance within about 0.4 Å of the sum of two covalent radii.", "scale": "The calculation gives only differences, so each functional is made to match one measured line of each element, which no shift depends on: Si 2p3/2 at 107.1 eV in SiH4 gas (our estimate from the 107.3 eV that Ozaki et al., 2016 give for Si 2p, which we take for the doublet's centre); Cl 2p3/2 at 207.39 eV in HCl gas (as given by Beach, 1985); N 1s at 405.52 eV in NH3 gas (as given by Jana and Herbert, 2023).", "known_errors": "Our lab check was on OH, water and small molecules on oxides, half of them on TiO₂. r²SCAN missed 14 measured shifts between two lines of one element in one sample by 0.30 eV on average, or 11% of their mean size (HSE06 by 0.31 eV and PBEsol by 0.29 eV), and by 1.1 at most, and had the right sign in 14 of the 14 of 0.2 eV or more. It missed 4 distances between lines of unlike elements by 0.34 eV on average, or 0.16% (HSE06 by 0.26 eV and PBEsol by 0.53 eV), and by 0.5 at most. That met our own marks. It had no case like this one, with such a species on this sort of substrate, so these values' errors may be larger. On the molecules by which we chose the PAW files, r²SCAN's shifts differed on average from those of all-electron PySCF, whose whole core relaxes, by 0.18 eV for Si (7%; 6 molecules; 0.11 eV in the final-state part alone), 0.09 eV for Cl (3%; 7 molecules; 0.03 eV in the final-state part alone) and 0.04 eV for N (1%; 8 molecules; 0.02 eV in the final-state part alone). In tests on a few insulators and semiconductors, a line moved by 0.03 eV on average and 0.16 at most with the holes twice as far apart, at the same coverage (21 holes, in PBEsol); by 0.03 eV on average and 0.10 at most with a thicker slab (9 holes, in PBEsol); by 0.01 eV on average and 0.08 at most with a finer k-mesh (15 holes, in PBEsol); by 0.03 eV on average and 0.13 at most with a cutoff of 600 eV and exact projectors (9 holes, in r²SCAN). Between our thin slabs of one compound, the distance of the substrate's own lines from each other varies by up to about 0.4 eV (0.7 in SrTiO₃). No shift of a surface species from a free molecule was checked against measurements, and such a one also has the error of the face's vacuum level. The lines are for this coverage, and include the field of the species in the other cells. In three PBEsol tests outside metals, a quarter of the coverage moved a line by 0.14 to 0.37 eV, or 14 to 27% of the species' change to the vacuum level. A line also depends on its structure: bonds 0.02 Å shorter moved one molecule's Hf 4f by 0.22 eV.", "substrate": {"about": "Its own lines are of a hole on one atom near the clean slab's middle, which is only 4 Å under its outermost atoms, moved by their initial-state shifts to the mean of that element's atoms there.", "binding_energy_eV": {"Si 2p3/2": {"r²SCAN": 104.67, "HSE06": 104.68, "PBEsol": 104.55}, "N 1s": {"r²SCAN": 400.42, "HSE06": 400.44, "PBEsol": 400.55}}, "standard_deviation_of_those_atoms'_levels_in_r²SCAN_eV": {"Si": 0.05, "N": 0.1}, "electronic_permittivity_in_the_slab's_middle_in_r²SCAN": 4.0, "change_of_the_vacuum_level_from_the_clean_face's_in_r²SCAN_eV": 1.44}, "lines": [{"line": "Si 2p3/2", "atom": "Si1", "which_is": "Si in Si2Cl6, bonded to 3 Cl and Si, and to N of the surface", "atoms_like_it_with_itself": 1, "bond_lengths_ang": {"Cl": [2.08, 2.2, 2.28], "Si": [2.37], "surface N": [1.83]}, "height_over_the_clean_face's_outermost_heavy_atom_ang": 1.7, "binding_energy_eV": {"r²SCAN": 106.59, "HSE06": 106.71, "PBEsol": 106.43}, "shifts": [{"from": "the substrate's own line", "eV": {"r²SCAN": 1.92, "HSE06": 2.03, "PBEsol": 1.88}, "initial-state_part_in_r²SCAN_eV": 2.11, "final-state_part_in_r²SCAN_eV": -0.19}, {"from": "free Si2Cl6's Si bonded to 3 Cl and Si", "eV": {"r²SCAN": -2.59, "HSE06": -2.59, "PBEsol": -2.62}, "initial-state_part_in_r²SCAN_eV": -1.48, "final-state_part_in_r²SCAN_eV": -1.11}], "in_r²SCAN": {"bader_charge_without_and_with_the_hole_e": [2.36, 1.43], "species'_gain_of_bader_electrons_with_the_hole": 0.31, "correction_for_the_hole's_images_already_included_eV": 2.42}}, {"line": "Cl 2p3/2", "atom": "Cl2", "which_is": "Cl in Si2Cl6, bonded to Si", "atoms_like_it_with_itself": 2, "bond_lengths_ang": {"Si": [2.28]}, "height_over_the_clean_face's_outermost_heavy_atom_ang": 1.7, "binding_energy_eV": {"r²SCAN": 202.32, "HSE06": 202.28, "PBEsol": 202.37}, "shifts": [{"from": "free Si2Cl6's Cl bonded to Si", "eV": {"r²SCAN": -4.13, "HSE06": -4.18, "PBEsol": -4.06}, "initial-state_part_in_r²SCAN_eV": -2.85, "final-state_part_in_r²SCAN_eV": -1.28}], "in_r²SCAN": {"bader_charge_without_and_with_the_hole_e": [-0.76, -0.02], "species'_gain_of_bader_electrons_with_the_hole": 0.11, "range_of_the_like_atoms'_initial-state_shifts_from_this_one_eV": [0.0, 0.28], "correction_for_the_hole's_images_already_included_eV": 2.39}}, {"line": "Cl 2p3/2", "atom": "Cl3", "which_is": "Cl in Si2Cl6, bonded to Si", "atoms_like_it_with_itself": 4, "bond_lengths_ang": {"Si": [2.04]}, "height_over_the_clean_face's_outermost_heavy_atom_ang": 5.0, "binding_energy_eV": {"r²SCAN": 203.94, "HSE06": 203.91, "PBEsol": 203.9}, "shifts": [{"from": "free Si2Cl6's Cl bonded to Si", "eV": {"r²SCAN": -2.52, "HSE06": -2.55, "PBEsol": -2.52}, "initial-state_part_in_r²SCAN_eV": -1.69, "final-state_part_in_r²SCAN_eV": -0.83}], "in_r²SCAN": {"bader_charge_without_and_with_the_hole_e": [-0.73, 0.03], "species'_gain_of_bader_electrons_with_the_hole": 0.1, "range_of_the_like_atoms'_initial-state_shifts_from_this_one_eV": [-0.25, 0.14], "correction_for_the_hole's_images_already_included_eV": 2.68}}, {"line": "Si 2p3/2", "atom": "Si4", "which_is": "Si in Si2Cl6, bonded to 3 Cl and Si", "atoms_like_it_with_itself": 1, "bond_lengths_ang": {"Cl": [2.04, 2.06, 2.07], "Si": [2.37]}, "height_over_the_clean_face's_outermost_heavy_atom_ang": 3.1, "binding_energy_eV": {"r²SCAN": 106.66, "HSE06": 106.76, "PBEsol": 106.53}, "shifts": [{"from": "the substrate's own line", "eV": {"r²SCAN": 1.99, "HSE06": 2.08, "PBEsol": 1.98}, "initial-state_part_in_r²SCAN_eV": 2.0, "final-state_part_in_r²SCAN_eV": -0.01}, {"from": "free Si2Cl6's Si bonded to 3 Cl and Si", "eV": {"r²SCAN": -2.53, "HSE06": -2.53, "PBEsol": -2.52}, "initial-state_part_in_r²SCAN_eV": -1.58, "final-state_part_in_r²SCAN_eV": -0.95}], "in_r²SCAN": {"bader_charge_without_and_with_the_hole_e": [2.02, 1.37], "species'_gain_of_bader_electrons_with_the_hole": 0.11, "correction_for_the_hole's_images_already_included_eV": 2.54}}, {"line": "N 1s", "atom": "N5", "which_is": "surface N bonded to 2 H and Si, and to Si of the species", "atoms_like_it_with_itself": 1, "bond_lengths_ang": {"H": [1.04, 1.06], "Si": [1.83], "species Si": [1.83]}, "hydrogen_bonds": ["donated to N, 1.73 Å from the H", "donated to N, 2.07 Å from the H"], "height_over_the_clean_face's_outermost_heavy_atom_ang": -0.1, "binding_energy_eV": {"r²SCAN": 403.23, "HSE06": 403.32, "PBEsol": 403.17}, "shifts": [{"from": "the substrate's own line", "eV": {"r²SCAN": 2.81, "HSE06": 2.88, "PBEsol": 2.62}, "initial-state_part_in_r²SCAN_eV": 2.44, "final-state_part_in_r²SCAN_eV": 0.37}], "in_r²SCAN": {"bader_charge_without_and_with_the_hole_e": [-1.83, -1.56], "correction_for_the_hole's_images_already_included_eV": 2.21}}], "agreement_of_the_functionals": {"shifts_whose_sign_they_agree_on": 7, "shifts_whose_sign_they_disagree_on": 0, "their_mean_span": "0.10 eV, or 4% of the shifts' mean size"}, "clean_face's_top_atoms'_binding_energies_in_r²SCAN_eV": ["N bonded to 2 H and Si, 0.0 Å deep: 402.16", "Si bonded to 4 N, 1.4 Å deep: 104.83", "N bonded to H and 2 Si, 1.5 Å deep: 400.95", "N bonded to 3 Si, 1.2 Å deep: 400.59", "Si bonded to 4 N, 2.9 Å deep: 104.71", "N bonded to 3 Si, 2.9 Å deep: 400.64"], "structure": {"about": "In Å, with z along the outward normal. The atoms with lines are numbered, and the rest of the species and the slab's nearest atoms follow.", "cell_ang": [[13.158, 0.0, 0.0], [-6.579, 11.395, 0.0], [0.0, 0.0, 24.0]], "atoms": ["Si1 0.00 0.00 0.00", "Cl2 1.96 -1.17 -0.02", "Cl3 -0.60 -1.07 3.27", "Si4 -0.90 -1.72 1.36", "N5 0.04 -0.05 -1.83", "Cl -0.05 -3.60 1.22", "Cl -2.91 -2.08 1.12", "Cl -1.95 1.01 0.10", "Cl 0.96 1.63 0.86", "H 1.05 0.03 -2.06", "H -0.17 -1.05 -2.13", "Si -0.64 0.95 -3.20", "H -3.53 -0.01 -1.46", "H 1.76 3.28 -0.89", "H -1.64 3.35 -0.91", "H -1.56 -4.09 -0.89", "H 4.27 -0.55 -1.15", "N 0.02 -2.39 -3.21", "H 1.56 -4.08 -0.94", "H 0.85 -2.57 -2.63", "H -2.69 1.69 -2.50", "N -0.21 0.06 -4.61", "N 0.02 2.49 -3.00", "H -2.71 -3.10 -1.59", "N -2.33 1.06 -3.21", "N 2.38 1.13 -3.21", "Si 0.50 -1.53 -4.63", "H 3.04 0.90 -2.45", "H 3.76 -2.33 -2.44", "N -2.01 3.80 -1.74", "N -4.49 -0.18 -1.74", "H 3.13 -3.95 -1.46", "N 2.17 -4.04 -1.74"]}, "run_times": ["the ground state of a slab in VASP, in PBEsol and then r²SCAN and then HSE06, with its answer to a field (167 atoms): 1,855 s on 16 vCPUs (AMD EPYC).", "a core hole of a slab in VASP, in PBEsol and then r²SCAN and then HSE06, 5 runs (167 atoms): 743 to 1,599 s each on 16 vCPUs (AMD EPYC)."]}